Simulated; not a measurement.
{"formula": "BaCuSF", "space_group": "P4/nmm", "property": "electric field gradients and quadrupole couplings", "method": {"name": "r²SCAN", "program": "dft", "known_error": "In our tests on 74 crystals, 83 quadrupole couplings of various elements lay typically 10% from the measured ones, and within 25% four times in five, though small ones can be far off."}, "notes": ["The gradients are for atoms at rest. Vzz is the tensor's principal value of largest size. A coupling is the size of eQVzz/h, for the isotope's tabulated quadrupole moment Q (Stone, IAEA, INDC(NDS)-0833, 2021).", "The remaining notes are on the crystal's structure and ground state.", "r²SCAN puts Cu's and Ag's filled d levels too high, so such a compound's gap is typically 0.6 to 1.1 eV too narrow, and can close."], "structure": {"origin_choice": 2, "cell": {"a": 4.091, "c": 9.074}, "sites": [["Ba", "2c", 0.25, 0.25, 0.3209], ["Cu", "2a", 0.75, 0.25, 0], ["S", "2c", 0.25, 0.25, 0.8568], ["F", "2b", 0.75, 0.25, 0.5]], "relaxed_in": "r²SCAN", "starting_structure": "a calculated one from the Materials Project"}, "values": {"sites": {"Ba": {"Vzz_1e21_V_per_m2": -3.49, "asymmetry": 0.0, "isotope": "137Ba", "quadrupole_coupling_size_MHz": 19.9, "highest_NQR_line_MHz": 9.94}, "Cu": {"Vzz_1e21_V_per_m2": 1.57, "asymmetry": 0.0, "Vzz_axis": "along c", "isotope": "63Cu", "quadrupole_coupling_size_MHz": 8.35, "highest_NQR_line_MHz": 4.18}, "S": {"Vzz_1e21_V_per_m2": -1.1, "asymmetry": 0.0, "isotope": "33S", "quadrupole_coupling_size_MHz": 1.85, "highest_NQR_line_MHz": 0.926}, "F": {"Vzz_1e21_V_per_m2": 1.5, "asymmetry": 0.0}}}, "ground_state": {"method": "r²SCAN", "program": "dft", "energy_above_hull_meV_per_atom": 0, "magnetic_order": "none"}, "notes_on_the_results": {"notes": ["By Löwdin's projections, Cu's d orbitals hold 9.83 electrons, and dxy + dx²−y² − (dxz + dyz)/2 − dz² is +0.01, with z along the axis of Vzz. These counts move charge from anions to cations, so they compare only between sites with like neighbours, and to about 0.03 electron. A positive imbalance makes Vzz more positive, but uneven p orbitals, which aren't counted, often outweigh it."]}, "run_times": {"this_property": ["r²SCAN single point with electric field gradients (8 atoms, 256 k-points): 7 s on 4 vCPUs (AMD EPYC).", "r²SCAN single point (8 atoms, 256 k-points): 10 s on 4 vCPUs (AMD EPYC).", "Together these used 68 vCPU-seconds."]}}